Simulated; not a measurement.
{"formula": "Eu2GeS4", "space_group": "P2_1/m", "property": "lattice thermal conductivity", "of": {"temperature_K": 300}, "method": {"name": "harmonic phonons by finite displacements in r²SCAN", "program": "Our DFT code for the forces and phonopy 4.13 for the interpolation, with our own scripts for the force constants and sums", "known_error": "In our tests of r²SCAN, 11 of 136 crystals with a measured structure had an imaginary mode, and in 7 crystals whose lowest mode was at 20i to 73i cm⁻¹, VASP's lay within 9 cm⁻¹ of it."}, "notes": ["The remaining notes are on the crystal's structure and ground state.", "A real form can lie above another if it is made at high pressure or temperature. DFT can also misrank two forms, as r²SCAN puts rutile above anatase, and hcp Co above bcc.", "r²SCAN can make the volume of a compound of divalent Eu 5% too small.", "r²SCAN puts europium's filled 4f states too high, so the real gap may be much wider than r²SCAN's.", "r²SCAN can choose the wrong magnetic order, or give one to a crystal that really has none."], "caution": "Some of these results are doubtful; see the notes after them.", "structure": {"cell": {"a": 6.674, "b": 6.657, "c": 8.076, "beta": 107.93}, "sites": [["Eu", "2e", 0.2217, 0.25, 0.0547], ["Eu", "2e", 0.2606, 0.25, 0.5651], ["Ge", "2e", 0.7684, 0.25, 0.1973], ["S", "2e", 0.5773, 0.25, 0.3778], ["S", "2e", 0.5898, 0.25, 0.9173], ["S", "4f", 0.0072, 0.0041, 0.7427]], "relaxed_in": "r²SCAN", "starting_structure": "a calculated one from the Materials Project"}, "values": {"conductivity_W_per_m_K": null}, "ground_state": {"method": "r²SCAN", "program": "our DFT code", "energy_above_hull_meV_per_atom": 7, "magnetic_order": "ferromagnetic"}, "notes_on_the_results": {"notes": ["No conductivity was calculated, since the Boltzmann equation needs every phonon to be real.", "There are imaginary modes at 4 of the 8 wavevectors that were calculated. The lowest calculated mode is 58i cm⁻¹ at Γ. It has 72% of its kinetic energy on S and 23% on Eu, and moves the atoms mostly along b. S moves furthest. So the crystal would distort at 0 K, unless zero-point motion prevents it. Heat can make such a structure stable, which harmonic phonons can't show.", "The remaining notes are on the crystal's structure and ground state.", "The crystal lies 7 meV per atom above another structure of this formula, one from the Materials Project in space group P2_1."]}, "run_times": {"this_property": ["Our DFT code, r²SCAN single point, 110 runs (spin-polarised): from 30 s (14 atoms, 192 k-points) to 8.1 min (28 atoms, 96 k-points) on 16 vCPUs, summing to 3.9 h.", "Our DFT code, PBEsol+U single point (14 atoms, 30 k-points, spin-polarised): 18 s on 4 vCPUs (Intel Xeon).", "Our DFT code, PBEsol+U single point (14 atoms, 120 k-points, spin-polarised): 14 s on 16 vCPUs (AMD EPYC).", "Our DFT code, PBEsol+U relaxation (14 atoms, 30 k-points, spin-polarised, 6 steps): 14 s on 16 vCPUs (AMD EPYC).", "Our DFT code, PBEsol+U single point with band energies, 2 runs (14 atoms, 120 k-points, spin-polarised): 14 s (bands at 36 k-points) and 32 s (bands at 78 k-points) on 16 vCPUs.", "Our DFT code, PBEsol+U DFPT permittivity and Born charges with their ground state (14 atoms, 48 k-points, further k-points of its own for the field's response, spin-polarised): 66 s on 16 vCPUs (AMD EPYC).", "phonopy, phonon spectrum and thermal properties from given force constants (14 atoms): 4 s on 4 vCPUs (AMD EPYC).", "phonopy, phonon density of states from given force constants (14 atoms): 2 s on 4 vCPUs (AMD EPYC).", "Together these used 63 vCPU-hours."]}}